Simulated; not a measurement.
{"film": "amorphous Ga–Zn oxide (Ga:Zn = 1:5)", "defect": "a proton", "series": "Protons in whole cells of amorphous In–Ga–Zn oxides, from film to film", "method": "Plane-wave PAW DFT in our DFT code, at the one k-point (¼, ¼, ¼) and at the film's own fixed lattice. r²SCAN found the structures, with the middle of a smooth cutoff at 330 eV in the searches and then at 540 eV. HSE06, DD-PBE0 and HISS are single points at those structures, at 510 eV. DD-PBE0 has 1/ε∞ = 0.288 of exact exchange, by the film's calculated ε∞, and HISS is a double range-separated hybrid. An even number of electrons was relaxed without spin, and then tested for a lower magnetic state in r²SCAN, but not in the hybrids. \"HSE06, relaxed\" has each structure converged again in HSE06. The search alone was at the k-point (½, ½, ½). A site is named by the metals about its O in the perfect film. The proton was relaxed from three starts on every O, and from more on the lower ones, with no anneal of the film. The hydride was relaxed in holes throughout the cell, and again about the lowest. A minimum or a hop wasn't kept if its atoms that move over 0.5 Å are 20 or more, and form a chain across the cell, and so join their own images. A glass can relax for good when it's disturbed. So at low or limiting minima the defect was undone and the film relaxed, and any gain of over 0.05 eV was added back there, and at each minimum that is nearer to that film than to the first. That test can miss a gain, so a low site may still owe some of its depth to one. It can also find a gain that a form hadn't taken, which puts that form too high. At −1, H was also searched throughout the cell as a hydroxyl beside two electrons that metals trap, mostly by drawing two metals together as the O between them made way. That search was at (¼, ¼, ¼), and passed over any form whose undoing left the glass itself lower. Each such form has its own correction for images. It had no hops, so how fast it arises is unknown. The table's energies are r²SCAN single points at 540 eV on the search's structures. An O's lowest minimum may also be one that the search for hops came upon, and the low sites were searched hardest. The cell's lowest were relaxed again at 540 eV. A linear fit of ours, of the hybrids' energies to interatomic distances, then picked any further minima of charge +1 that a hybrid might put under the lowest, and up to three of those were converged too. One was passed over if it lay in another relaxed film, or if its own or a neighbour's undoing showed a gain in r²SCAN, or by that fit one of over half its depth in a hybrid. No value is the fit's. A formation energy has the Fermi level at the same method's conduction edge, with the atoms at rest, counts O from ½O₂ and H from ½H₂, and has Kumagai and Oba's correction for a charge's images, as the mean over the cell's converged structures at that charge. The level is the Fermi level at which the lowest forms that were found at the two charges tie, wherever they lie in the cell. It's counted from that edge, so one in the gap is negative. Lengths, charges and harmonic wavenumbers are r²SCAN's. In, Ga and Zn count as bonded to O within 2.65, 2.35 and 2.5 Å, and to H within 2.45, 2.2 and 2.25. A bond to O is broken or made if it passes that by 0.15 Å on both sides.", "film's_making": "The film is modelled by 7 cubic, periodic and stoichiometric cells of 150 atoms, with no surface and no hydrogen of their own. A learned potential cooled each from a melt, at 30 K/ps from 1,900 to 700 K, at no pressure. Most compositions were cooled more slowly, but those like this one then tend to crystallise. 1 more of this film's cells was dropped for beginning to crystallise. r²SCAN relaxed the cells to zero pressure, though a cube keeps a shear stress of about 1 GPa, and aged them: it put a vacancy (neutral, and +2) or a proton at each O, or a hydride beside each metal atom, relaxed, undid that and relaxed again, and kept any form that was over 0.04 eV lower with no O–O or metal–metal bond. A wider search can still find lower ones. A sputtered or ALD film isn't made so, and its structure may differ.", "known_errors": "In six cells of different compositions, r²SCAN's search for the proton went on with more starts at every O and about 70% more hops, which lowered the lowest site in one, by 0.06 eV. An anneal by a learned potential, of 32 ps at up to 900 K, then led to a deeper site in two, by 0.12 and 0.18 eV (9 and 15% of the long-range barrier), or in all six, by up to 0.5, if changes that span the cell count. None of those cells was of lowered density. Some of a site's depth in a hybrid may be a gain of the film's that r²SCAN lacks. The remaining tests were of defects at single sites in such films. Forms in five compositions were relaxed again in cells eight times as large, in r²SCAN at the lower cutoff and with no new search. Some bare vacancies then gave their electrons to the band, and fell by 0.4 to 1.5 eV (30% of r²SCAN's gap or more), so the small cell can hold forms that a film wouldn't. They were all three neutral ones whose filled level lay within 0.3 eV of the conduction edge, three of 13 from there to 0.7, and seven of nine at +1 within 0.6, but none of 13 deeper forms. With electrons kept at the defect, 39 levels moved by 0.05 eV (root mean square; 4% of that gap), and 81 formation energies by 0.06, but 20 others, in which more than five atoms move over 0.5 Å, by 0.18 (15%). At the same structures, 16 r²SCAN levels differed in VASP by 0.04 eV, and 40 formation energies by 0.07 (root mean squares; 3 and 5% of the gap). From each method's conduction edge, 29 levels lay on average 0.57 eV higher in r²SCAN than in the RPA with G₀W₀'s edge, and 0.40 higher in HSE06 (19 and 14% of G₀W₀'s gap). DD-PBE0's and HISS's differed from the RPA's by 2 and 5% of it (root mean squares), though their gaps are 17% wider. Those tests were made before the hydroxyl was searched at −1. With about twice the starts its energy stayed within 0.05 eV at 17 of 24 sites, fell at six, by up to 0.3 eV (about 25% of r²SCAN's gap), and rose at one, by 0.4. A site then also starts from the whole cell's other minima, which lowered about one in eight, by a median of 0.3 eV and up to 1.2. Others may be missed by as much. In cells eight times as large, 20 forms with two electrons trapped beside one H were relaxed again too. Five of the nine whose filled level lay over r²SCAN's conduction edge or within 0.3 eV of it gave them to the band, but none of 11 deeper ones. With their electrons kept, their levels moved by 0.05 eV (root mean square; 3% of r²SCAN's gap). With the hydroxyl, 13 r²SCAN levels differed in VASP by 0.02 eV (2% of the gap), and 11 lay on average 0.57 eV over the RPA's, HSE06's 0.36 over, DD-PBE0's 0.04 under and HISS's 0.06 over (19, 12, 1 and 2% of G₀W₀'s gap). The correction for images puts its whole charge at the H, which by a model of two point charges lowers its level by about 0.02 eV.", "lab_check": "We found no measured thermodynamic level or formation energy of this defect in an amorphous film, so those and their trends with composition are unchecked. r²SCAN and HSE06 make H a shallow donor in crystalline ZnO, In₂O₃ and β-Ga₂O₃, as H or muonium is observed to be, while DD-PBE0 and HISS put its (+1/−1) level 0.3 eV under β-Ga₂O₃'s conduction edge. In dense amorphous InGaZnO₄ each method makes the lowest H⁺ stabler than the lowest H⁻ up to the conduction edge, in all eight cells, and in HSE06 no neutral atom was stable at any of 58 sites, as measured carriers and muons imply. A hydroxyl beside two trapped electrons, which was searched after that check, is stabler than the cell's lowest H⁺ at the edge in one of them in DD-PBE0 and HISS, and in none in r²SCAN or HSE06. With no bar set, H⁻'s filled level there (at the 50 or so sites where it stood out from the valence band) was on average 27% shallower in HSE06 than a measured state that grows with H but may be OH's, and 3 to 6% deeper in HISS and DD-PBE0. Five of hydrogen's harmonic wavenumbers in crystalline ZnO and In₂O₃ were 5.3% from measured ones in r²SCAN (root mean square, with the stretches' anharmonicity taken out), which just misses our bar of 5%. HSE06's gap of amorphous InGaZnO₄ is 21% under measured ones, and DD-PBE0's and HISS's are 8 to 9% over.", "cell": {"name": "cell 1", "atoms": "Ga12 Zn60 O78", "side_Å": 12.43, "film's_density_g/cm³": 5.27, "defects_per_cm³": "5e+20"}, "table_in_r²SCAN": {"columns": "the O and its metals; and at its lowest minimum, H's distances to that O and to the next in Å, the furthest move of an atom of the film in Å, and the energy. Energies are in eV, over the table's lowest.", "rows": ["72 GaZn2 0.974 2.08 0.2 0.66", "73 Zn4 0.989 1.75 1.1 0.94", "74 GaZn2 1.042 1.46 1.2 0.59", "75 Ga2Zn 0.982 2.31 0.9 1.34", "76 Zn4 1.006 1.71 1.4 0.33", "77 GaZn2 0.990 1.71 1.6 0.71", "78 Ga2Zn 1.066 1.41 1.2 0.62", "79 GaZn2 0.973 2.36 0.3 0.70", "80 Zn4 0.991 1.82 1.5 0.75", "81 GaZn2 0.982 2.14 0.7 0.66", "82 Zn4 0.972 2.16 1.1 0.45", "83 Zn3 0.977 2.05 0.7 0.30", "84 GaZn2 1.019 1.58 0.5 0.89", "85 GaZn3 0.984 1.94 1.3 1.01", "86 Ga2Zn 1.006 1.80 0.6 1.17", "87 GaZn2 0.985 1.90 0.2 0.71", "88 GaZn3 0.984 2.06 0.8 0.69", "89 Ga2Zn 1.013 1.65 1.2 0.90", "90 Zn4 0.971 2.52 1.1 1.03", "91 Ga2Zn2 0.984 1.79 1.3 0.79", "92 GaZn3 0.991 1.65 0.5 1.09", "93 Zn4 0.973 2.40 0.4 0.64", "94 Zn4 0.973 2.34 0.5 1.59", "95 Zn4 0.975 2.09 1.1 0.89", "96 GaZn3 0.970 2.29 0.8 0.99", "97 GaZn2 1.020 1.65 0.8 0.30", "98 GaZn3 1.001 1.60 0.6 1.34", "99 Zn5 0.983 2.00 0.8 0.84", "100 Zn4 0.972 2.25 0.8 1.02", "101 GaZn3 0.999 1.77 0.7 0.79", "102 GaZn3 1.009 1.66 0.5 1.57", "103 Zn4 0.991 1.93 1.1 1.40", "104 GaZn2 1.014 1.71 0.3 0.69", "105 Zn4 0.970 2.31 0.9 0.24", "106 GaZn3 0.975 1.85 0.9 1.01", "107 Zn4 0.972 2.49 0.4 0.93", "108 Zn4 1.056 1.50 0.8 1.00", "109 GaZn2 1.004 1.69 0.7 0.71", "110 GaZn3 0.993 1.74 0.9 1.24", "111 Zn3 0.967 2.29 0.6 0.18", "112 Zn3 1.023 1.53 0.7 0.00", "113 Zn4 0.968 2.57 0.9 0.62", "114 GaZn3 1.002 1.71 1.2 0.45", "115 GaZn3 0.987 2.15 1.0 0.98", "116 Zn4 0.969 2.56 1.2 0.16", "117 Zn4 0.969 2.76 0.8 1.11", "118 Ga2Zn 1.032 1.56 0.8 0.66", "119 GaZn3 0.978 1.97 0.9 0.73", "120 GaZn3 0.972 2.30 1.0 0.91", "121 GaZn3 0.981 2.05 0.5 1.52", "122 GaZn3 0.987 2.10 1.2 1.28", "123 GaZn3 1.002 1.70 0.8 1.10", "124 Zn4 0.985 1.94 1.3 1.00", "125 Zn3 0.972 2.40 0.2 0.49", "126 GaZn3 0.981 2.05 0.7 0.85", "127 Zn4 0.973 2.30 0.9 1.01", "128 Zn4 0.972 2.32 0.7 0.90", "129 Zn4 0.975 2.27 0.8 0.57", "130 GaZn3 1.004 1.64 0.7 0.75", "131 Zn4 1.025 1.61 0.9 1.57", "132 Zn4 0.987 1.84 0.7 0.52", "133 GaZn3 0.992 1.70 0.8 0.85", "134 Zn4 1.000 1.64 0.6 1.12", "135 GaZn3 0.973 2.17 0.6 1.11", "136 Zn4 0.974 2.13 0.5 1.43", "137 GaZn2 0.989 1.76 0.4 1.24", "138 GaZn2 1.002 1.58 0.8 0.52", "139 Zn4 0.980 1.87 0.9 0.84", "140 GaZn2 0.976 1.88 1.2 0.59", "141 Zn4 0.973 2.38 1.1 0.85", "142 Zn3 0.972 1.97 1.2 0.45", "143 Zn3 1.083 1.38 0.8 0.09", "144 Zn4 0.968 2.29 0.8 0.99", "145 Zn4 1.003 1.71 1.3 0.23", "146 Ga2Zn2 0.970 2.71 0.6 2.03", "147 GaZn3 1.009 1.61 0.8 0.65", "148 GaZn3 0.996 1.83 1.4 0.99", "149 Zn4 0.967 2.49 1.1 0.53"], "mean_eV": 0.84, "standard_deviation_eV": 0.38, "mean_by_metals_eV": {"Zn3": "0.25 at 6 sites", "GaZn2": "0.69 at 13 sites", "Zn4": "0.85 at 29 sites", "Ga2Zn": "0.94 at 5 sites", "GaZn3": "1.00 at 22 sites"}}, "cell's_gap_eV": {"r²SCAN": 1.38, "HSE06": 2.58, "DD-PBE0": 3.65, "HISS": 3.5, "HSE06, relaxed": 2.58}, "lowest_at_charge_+1": [{"site": "O 112 (Zn3)", "its_metals_in_the_perfect_film_(and_how_many_O_each_has)": "Zn at 1.89 Å (4 O), Zn at 1.90 Å (4 O), Zn at 1.92 Å (4 O)", "hydrogen_is": "a hydroxyl", "hydrogen": [{"nearest_O_Å": 1.023, "next_O_Å": 1.53, "between_those_O_Å": 2.54, "nearest_O's_metals": "Zn at 1.99 Å (4 O), Zn at 2.04 Å (4 O), Zn at 2.06 Å (4 O)", "Bader_charge_e": 0.62}], "H's_wavenumbers_cm⁻¹": [2590, 1207, 1188], "film's_change": {"furthest_move": "O by 0.72 Å", "move_over_0.5_Å": "1 O", "bonds_made": "1 Zn–O"}, "atoms_within_3.5_Å_xyz": "H 0.00 0.00 0.00; O 0.57 -0.81 0.26; O -0.82 1.30 -0.01; Zn 0.11 -0.70 2.26; Zn 0.32 1.97 1.48; Zn 2.49 -0.18 -0.04; Zn 0.25 -2.39 -0.91; Zn -2.56 0.46 0.43; Zn -0.32 2.14 -1.61; O 2.17 1.22 1.31; O -1.93 -0.58 2.03; O 0.94 -1.54 -2.56; O -0.06 1.06 3.17; O -3.17 -0.34 -1.39", "formation_energy_eV": {"r²SCAN": -1.07, "HSE06": -0.89, "DD-PBE0": -0.46, "HISS": -0.57, "HSE06, relaxed": -0.88}}, {"site": "O 112 (Zn3)", "its_metals_in_the_perfect_film_(and_how_many_O_each_has)": "Zn at 1.89 Å (4 O), Zn at 1.90 Å (4 O), Zn at 1.92 Å (4 O)", "hydrogen_is": "a hydroxyl", "hydrogen": [{"nearest_O_Å": 1.02, "next_O_Å": 1.55, "between_those_O_Å": 2.55, "nearest_O's_metals": "Zn at 1.99 Å (4 O), Zn at 2.05 Å (4 O), Zn at 2.06 Å (4 O)", "Bader_charge_e": 0.62}], "H's_wavenumbers_cm⁻¹": [2638, 1201, 1173], "film's_change": {"furthest_move": "O by 0.74 Å", "move_over_0.5_Å": "1 O and 1 Zn", "bonds_broken": "1 Zn–O", "bonds_made": "2 Zn–O"}, "atoms_within_3.5_Å_xyz": "H 0.00 0.00 0.00; O 0.57 -0.81 0.25; O -0.83 1.31 0.00; Zn 0.12 -0.69 2.26; Zn 0.31 1.98 1.49; Zn 2.49 -0.17 -0.04; Zn 0.27 -2.39 -0.92; Zn -2.56 0.47 0.45; Zn -0.31 2.13 -1.60; O 2.14 1.24 1.28; O -1.91 -0.55 2.05; O 0.95 -1.54 -2.57; O -0.02 1.07 3.20; O -3.16 -0.33 -1.38", "formation_energy_eV": {"r²SCAN": -1.07, "HSE06": -0.87, "DD-PBE0": -0.43, "HISS": -0.51, "HSE06, relaxed": -0.86}}], "lowest_H⁻_at_charge_−1,_from_142_starts": [{"hydrogen_is": "H on metal", "hydrogen": [{"nearest_O_Å": 2.521, "its_metals": "Ga at 1.60 Å (3 O), Zn at 1.76 Å (3 O)", "Bader_charge_e": -0.43}], "H's_wavenumbers_cm⁻¹": [1788, 1085, 576], "film's_change": {"furthest_move": "O by 0.80 Å", "move_over_0.5_Å": "4 O and 1 Ga", "bonds_broken": "1 Ga–O and 1 Zn–O", "bonds_made": "3 Zn–O"}, "atoms_within_3.5_Å_xyz": "H 0.00 0.00 0.00; Ga -1.17 -0.14 -1.09; Zn 1.58 -0.26 -0.74; O -0.56 1.37 2.04; O 2.43 0.86 0.54; O -0.29 -0.87 -2.54; Zn -1.13 2.47 0.42; O -1.75 1.60 -1.38; O 2.08 -1.83 0.25; O -2.57 -1.08 -0.52; Zn 1.51 1.26 2.18; Zn -1.02 -0.37 2.76; O -1.12 -2.09 1.84; Zn 0.71 -2.72 1.19; O 2.17 0.38 -2.52; O 0.54 3.34 0.04", "formation_energy_eV": {"r²SCAN": 0.3, "HSE06": 0.04, "DD-PBE0": -0.45, "HISS": -0.41, "HSE06, relaxed": 0.03}}, {"hydrogen_is": "H on metal", "hydrogen": [{"nearest_O_Å": 2.533, "its_metals": "Zn at 1.62 Å (3 O), Zn at 1.73 Å (3 O)", "Bader_charge_e": -0.39}], "H's_wavenumbers_cm⁻¹": [1547, 1143, 462], "film's_change": {"furthest_move": "O by 0.64 Å", "move_over_0.5_Å": "1 O", "bonds_broken": "2 Zn–O"}, "atoms_within_3.5_Å_xyz": "H 0.00 0.00 0.00; Zn -0.20 -0.09 1.60; Zn 1.40 -0.95 -0.38; O -1.21 -0.73 -2.10; O -1.24 1.67 1.81; O 2.56 0.44 -1.02; O 1.74 -2.07 1.13; O -1.09 -1.82 2.15; Zn -2.74 1.53 0.46; Zn -1.42 1.05 -2.68; Zn 1.62 1.56 -2.31; O 1.15 0.00 3.03; O 1.28 -2.46 -1.72; Zn 0.23 -1.45 -3.12; Ga -2.74 -1.75 1.26", "formation_energy_eV": {"r²SCAN": 0.41, "HSE06": 0.22, "DD-PBE0": -0.26, "HISS": -0.27, "HSE06, relaxed": 0.2}}], "level_(+1/−1)_with_H⁻_alone_at_−1,_from_the_conduction_edge_eV": {"r²SCAN": 0.69, "HSE06": 0.46, "DD-PBE0": 0.0, "HISS": 0.08, "HSE06, relaxed": 0.45}, "methods_agree_on_its_sign": true, "lowest_hydroxyls_beside_two_trapped_electrons_at_charge_−1,_from_375_starts": [{"hydrogen_is": "a hydroxyl", "hydrogen": [{"nearest_O_Å": 0.994, "next_O_Å": 1.66, "between_those_O_Å": 2.65, "nearest_O's_metals": "Zn at 2.01 Å (4 O), Zn at 2.07 Å (4 O), Zn at 2.08 Å (3 O)", "Bader_charge_e": 0.61}], "trapped_electrons": {"of_the_highest_filled_level": "Zn with 3 O has 23% (and gains 0.62 e), Zn with 3 O has 19% (and gains 0.42 e)", "closest_of_those_metals": "Zn–Zn at 2.43 Å, against 3.09 in the perfect film"}, "H's_wavenumbers_cm⁻¹": [3130, 1109, 1062], "film's_change": {"furthest_move": "Zn by 1.86 Å", "move_over_0.5_Å": "4 Zn and 4 O", "bonds_broken": "6 Zn–O", "bonds_made": "7 Zn–O"}, "atoms_within_3.5_Å_xyz": "H 0.00 0.00 0.00; O 0.62 -0.30 -0.72; O -0.87 0.39 1.36; Zn -0.04 -2.26 -0.57; Zn 0.01 0.92 -2.19; Ga 0.77 0.42 2.24; Zn 2.57 0.19 -0.21; Zn -1.73 1.94 0.43; O 2.08 1.34 1.34; O -1.42 1.98 -1.46; O -1.93 -1.94 -0.90; O 1.63 -1.18 2.12; Zn -2.04 -0.71 2.38", "formation_energy_eV": {"r²SCAN": 0.13, "HSE06": -0.15, "DD-PBE0": -0.61, "HISS": -0.53, "HSE06, relaxed": -0.16}, "notes": ["The film doesn't go back once this form is undone, but in r²SCAN stays 0.79 eV over where it began, which could hide a gain of its own."]}, {"hydrogen_is": "a hydroxyl", "hydrogen": [{"nearest_O_Å": 1.031, "next_O_Å": 1.49, "between_those_O_Å": 2.49, "nearest_O's_metals": "Zn at 1.98 Å (4 O), Zn at 1.98 Å (4 O), Zn at 2.02 Å (4 O)", "Bader_charge_e": 0.63}], "trapped_electrons": {"of_the_highest_filled_level": "Zn with 4 O has 14% (and gains 0.43 e), Zn with 3 O has 14% (and gains 0.37 e), Zn with 3 O has 13% (and gains 0.38 e)", "closest_of_those_metals": "Zn–Zn at 2.54 Å, against 3.27 in the perfect film"}, "H's_wavenumbers_cm⁻¹": [2459, 1237, 1172], "film's_change": {"furthest_move": "O by 2.35 Å", "move_over_0.5_Å": "1 O and 4 Zn", "bonds_broken": "6 Zn–O", "bonds_made": "4 Zn–O"}, "atoms_within_3.5_Å_xyz": "H 0.00 0.00 0.00; O -0.41 -0.14 -0.93; O 0.91 0.46 1.09; Zn -0.56 1.72 -1.60; Zn 1.15 -0.98 -1.90; Zn -2.23 -0.91 -0.74; Zn 1.95 1.74 0.07; O -1.79 -1.94 0.82; Zn 2.49 -0.77 1.20; O 2.18 -1.92 -0.45; Zn 0.54 0.58 2.96; O -1.72 2.55 -0.19; O 0.94 2.95 -0.99; Zn -1.90 2.08 1.63; Ga -1.81 -1.21 2.44; O 2.36 0.41 -2.36", "formation_energy_eV": {"r²SCAN": 0.25, "HSE06": 0.0, "DD-PBE0": -0.43, "HISS": -0.27, "HSE06, relaxed": -0.04}, "notes": ["The film doesn't go back once this form is undone, but in r²SCAN stays 1.96 eV over where it began, which could hide a gain of its own."]}, {"hydrogen_is": "a hydroxyl", "hydrogen": [{"nearest_O_Å": 0.994, "next_O_Å": 1.72, "between_those_O_Å": 2.7, "nearest_O's_metals": "Zn at 1.93 Å (4 O), Zn at 1.99 Å (4 O), Zn at 2.18 Å (3 O)", "Bader_charge_e": 0.62}], "trapped_electrons": {"of_the_highest_filled_level": "Zn with 3 O has 22% (and gains 0.54 e), Zn with 3 O has 17% (and gains 0.35 e)", "closest_of_those_metals": "Zn–Zn at 2.42 Å, against 3.14 in the perfect film"}, "H's_wavenumbers_cm⁻¹": [3140, 1113, 969], "film's_change": {"furthest_move": "O by 0.86 Å", "move_over_0.5_Å": "1 O and 1 Zn", "bonds_broken": "2 Zn–O"}, "atoms_within_3.5_Å_xyz": "H 0.00 0.00 0.00; O -0.71 0.55 0.43; O 1.25 -0.64 -0.98; Zn 0.05 1.34 2.03; Zn -2.31 -0.43 1.08; Ga 0.31 -0.56 -2.56; Zn -1.46 1.93 -1.07; O -1.33 0.31 -2.35; O 0.67 -0.70 2.61; Ga 2.78 0.19 -0.35; O 2.19 1.79 0.35; Zn 1.01 -2.90 -1.05; Zn -2.08 -1.52 -1.99; Ga 0.16 -2.49 2.18; O -0.07 -3.29 0.49; O -0.35 -2.33 -2.41; O -2.91 -1.76 -0.23; O -1.76 -1.95 2.22", "formation_energy_eV": {"r²SCAN": 0.29, "HSE06": 0.17, "DD-PBE0": -0.22, "HISS": 0.01, "HSE06, relaxed": 0.13}, "notes": ["Here, in r²SCAN and HSE06, the highest filled level lies over the conduction edge or within 0.3 eV of it, so in a larger cell the band may take its electrons."]}], "that_level_with_the_lower_of_H⁻_and_a_hydroxyl_beside_two_trapped_electrons_eV": {"r²SCAN": 0.6, "HSE06": 0.37, "DD-PBE0": -0.08, "HISS": 0.02, "HSE06, relaxed": 0.36}, "methods_agree_on_that_one's_sign": false, "notes": ["The defect was undone at 71 minima of charge +1, and the film gained under 0.05 eV at each."], "run_times": ["rough r²SCAN relaxations of a search, in our DFT code, 65 runs (151 atoms): 13 to 50 s each on one H200.", "r²SCAN single points at the search's sites, with the search for lower states, in our DFT code, 4 runs (151 atoms): 20 to 66 s each on one H200.", "r²SCAN relaxation and single point, in our DFT code, 9 runs (151 atoms): 11 to 19 s each on one H200.", "single points in HSE06, DD-PBE0, HISS, with the search for lower states, in our DFT code, 21 runs (150 to 151 atoms): 33 to 41 s each on one H200.", "HSE06 relaxation and single point, in our DFT code, 10 runs (150 to 151 atoms): 17 to 23 s each on one H200.", "r²SCAN relaxation and single point, in our DFT code, 6 runs (150 to 151 atoms): 123 to 246 s each on 8 vCPUs (AMD EPYC, Intel Xeon).", "rough r²SCAN relaxations of a search, in our DFT code (150 atoms): 29 s on 8 vCPUs (AMD EPYC).", "single points in r²SCAN, HSE06, DD-PBE0, HISS, with the search for lower states, in our DFT code (150 atoms): 97 s on one H200.", "single points in HSE06, with the search for lower states, in our DFT code (150 atoms): 37 s on one H200.", "the whole cell's rough r²SCAN force constants, by finite differences, in our DFT code, 18 runs (151 atoms): 90 to 109 s each on one H200.", "r²SCAN saddle search and single point, in our DFT code, 11 runs (151 atoms): 11 to 15 s each on one H200.", "HSE06 saddle search and single point, in our DFT code, 11 runs (151 atoms): 19 to 29 s each on one H200.", "the molecule H₂ in each method, in our DFT code (2 atoms): 46 s on one H200.", "r²SCAN saddle search and single point, in our DFT code, 5 runs (151 atoms): 176 to 184 s each on 8 vCPUs (AMD EPYC).", "single points in HSE06, DD-PBE0, HISS, with the search for lower states, in our DFT code, 8 runs (151 atoms): 36 to 58 s each on one H100.", "HSE06 saddle search and single point, in our DFT code, 5 runs (151 atoms): 21 to 34 s each on one H100.", "the whole cell's rough r²SCAN force constants, by finite differences, in our DFT code, 5 runs (151 atoms): 99 to 128 s each on one H100.", "r²SCAN force constants by finite differences, in our DFT code, 9 runs (151 atoms): 9 to 12 s each on one H200.", "rough r²SCAN relaxations of a search, in our DFT code, 99 runs (150 to 151 atoms): 118 to 1,953 s each on 4 vCPUs (AMD EPYC, Intel Xeon).", "HSE06 relaxation and single point, in our DFT code, 3 runs (151 atoms): 22 to 32 s each on one H100.", "r²SCAN force constants by finite differences, in our DFT code, 3 runs (151 atoms): 264 to 430 s each on 8 vCPUs (AMD EPYC, Intel Xeon)."]}